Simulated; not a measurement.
{"property": "capture of carriers at a defect's level", "host": "monoclinic HfO₂", "formula": "HfO2", "space_group": "P2_1/c", "defect": "Si on a site of Hf next to Ta on a site of Hf", "symbol": "Si_Hf–Ta_Hf", "level": "(+2/+1)", "series": ["Capture at the levels of Si_Hf–Ta_Hf in monoclinic HfO₂", "Capture at the (+2/+1) level of Si_Hf in monoclinic HfO₂, alone and with a neighbouring defect", "Capture at the (+2/+1) level of Ta_Hf in monoclinic HfO₂, alone and with a neighbouring defect"], "method": "Every value is calculated by DFT, and not measured, in our plane-wave PAW DFT code. Each is under its method's name: the screened hybrid HSE06; DD-r²SCAN, which is r²SCAN with a share of 1/ε∞ = 0.22 of unscreened exact exchange; the middle-range hybrid HISS; or plain r²SCAN, whose gap is too narrow. The cell has 144 sites, on r²SCAN's lattice, with one mean-value k-point and smooth cutoffs centred on 510 eV (HSE06 and HISS) and 540 eV (DD-r²SCAN and r²SCAN). Each charge's start came from a search of many sites, shapes and spins in r²SCAN and HSE06, on an earlier build. HSE06 relaxed those starts. To find two states that a downhill path joins, one charge's structure is then given the other charge and relaxed. Each method relaxed both states at those spins, and followed each along the line through the minima, with closed shells kept unpolarised. Lower electronic states were searched for at both minima's structures, and not at the other points. The points take a looser SCF tolerance than the default, which moved a test's energy by under 0.2 meV. Where the carrier leaves its orbital on the defect, the difference of the two curves is extended as a straight line. Levels have Kumagai and Oba's correction (Phys. Rev. B 89, 195205), and count from that method's own band edges. The ions beyond the cell are added, as a second vibration that a point charge displaces, to the relaxation energies, Huang–Rhys factors, light, barriers and cross-sections. Cross-sections follow Alkauskas, Yan and Van de Walle (Phys. Rev. B 90, 075202), on each method's anharmonic curves. All take HSE06's electron–phonon coupling with the bands within 26 meV of the edge, uncorrected for the cell's charge, and a point charge's Sommerfeld factor at HSE06's harmonic mean mass. That analysis is by our own code. There is no spin–orbit coupling, dispersion term, vibrational entropy or narrowing of the gap by vibrations.", "lab_check": {"result": "This kind missed most of the marks that were set before it was compared with measurements. Only its levels passed. The figures are HSE06's, mostly for Si, Ge and GaN, and no gate oxide or silicon nitride was checked.", "levels": "Passed in HSE06 and DD-r²SCAN, and missed in the other two. 55 of 57 were found, and missed by 0.13 eV on average (10% of the gap), and by up to 0.67. DD-r²SCAN's missed by 0.13, HISS's by 0.18 and r²SCAN's by 0.28. Differences within a host missed by 0.14 eV, which is 90% of their mean size, though those over 0.2 eV had the right sign in 93% of pairs. The only three in oxides (Ga₂O₃ and ZnO) were all about 0.4 eV too shallow (34 to 71% of their depth). HSE06's gaps of GaN and AlN are 8% too narrow, and the other hybrids' 5 to 16% too wide. Oxides' gaps may be further off.", "relaxation_energies": "Missed. 20 were too large by 0.17 eV on average (53% of the measured mean), as an offset and not a factor, and the other hybrids' were larger still. In GaN about 0.07 eV of that comes from how the measured ones are defined. Changes within a host were good to 28%, and those over 0.1 eV had the right sign in 96% of pairs. Ten phonon energies were 37% too low, largely as they leave out the ions beyond the cell.", "light": "Missed. All 16 energies were too low, by 0.45 eV on average (17%; DD-r²SCAN's missed by 12% and HISS's by 11%) and by up to 1.3 in ZnO, though changes over 0.2 eV within a host all had the right sign. Ten widths in GaN were within 11% on average, but their order was unreliable.", "cross_sections": "Missed badly. 30 of 44 got a value. The 16 that release under three times their relaxation energy were off by a median factor of 10, and by up to 10⁵. The other 14 were off by a median factor of about 6,000, and by up to 10¹⁰ or more, nearly all too low, as were all 7 at attractive centres.", "barriers": "Missed. The cross-sections' own had a value for only 11, which missed by 0.02 eV on average, or as much as their size. Of the 16 classical barriers on the curves, 8 were under 0.1 eV, and the rest were 0.12 to 2.3 eV. So a high barrier or a small cross-section here doesn't show that the real capture is slow."}, "known_error": "A random sample, of 69 levels of 25 defects, was repeated in HSE06 in a cell about twice as large, at one k-point. In gaps over 2 eV the levels moved by 0.3% of the gap on average, the relaxation energies by 1.5% of their mean and the barriers by 5% of theirs. In narrower gaps those were 1.3%, 7% and 27%, the last mostly in a few cases. Cross-sections typically moved under twofold, but at worst by over 10⁵ (in Ge). By the later, fuller set of those repeats, about one in nine distances between the minima, and one in seven Huang–Rhys factors, moved by 10% or more. Searching 26 crossings in all coordinates changed their barriers by about 20% of their mean, and lowered 5 by over 0.1 eV. In a small cell, VASP's HSE06 repeated 172 sums of the two relaxation energies to 0.3% of their mean in the wider gaps, and to 0.5% in the narrower. In one more it ended in another electronic state, and was 55% higher. A barrier that rests on an extended curve is rough. Searching 61 defects again, with three times the random moves, found a lower state at 7 of their 183 stable charges (4%).", "definitions": "Q is the mass-weighted distance along the straight line from the higher charge's minimum (x = 0) to the lower's (x = 1). A charge's relaxation energy is its energy at the other's structure above its own minimum. Its phonon energy is from the cell's curvature along Q about that minimum, and its Huang–Rhys factor counts the phonons in its relaxation. A barrier on the curves is the least classical energy at which the two states meet, with the carrier at its band's edge. Tunnelling or a crossing off the line can make a real activation energy far lower, and a repulsive centre's field adds to it. Marcus's is (released − λ)²/4λ, for the mean relaxation energy λ, where the two are within twofold. A capture is inverted if it releases more than the final charge's relaxation energy. Light's energies are vertical ones, between the level and that band's edge. They're given where they lie in the gap and both charges keep the carrier on the defect, and don't show that it glows. A width is at half height, for a Gaussian. It takes one vibration along the line for all those in the cell, and so is narrower than they would give wherever soft and stiff ones both take part. A cross-section is for direct capture by many phonons alone, into one final structure, and is the coefficient over √(3kT/m), with the density-of-states mass. It leaves out capture through excited or hydrogen-like states, other vibrations, Auger capture and light, so a real one can be far larger. The carrier is taken to be in its band, though many oxides trap holes by themselves. A host's atom between the sites, with an empty site beside it, has sometimes just swung aside by about 1 Å, with its bonds whole. A small v is a vacancy.", "notes_with_values_in_HSE06_unless_they_name_another_method": ["In this host HSE06 traps a hole with no defect, about 0.11 eV from its band's edge. So a defect binds one only by as much as its level is deeper than that.", "Some of these results are doubtful; see the notes after them."], "band_gap_eV": {"HSE06": 5.72, "DD-r²SCAN": 6.58, "HISS": 6.58, "r²SCAN": 4.59}, "level_above_valence_band_eV": {"HSE06": 0.44, "DD-r²SCAN": 0.88, "HISS": 0.84, "r²SCAN": -0.16}, "distance_between_the_minima_u½Å": {"HSE06": 3.39, "DD-r²SCAN": 3.4, "HISS": 3.46, "r²SCAN": 2.97}, "longest_move_of_an_atom_Å": {"HSE06": 0.28, "DD-r²SCAN": 0.24, "HISS": 0.22, "r²SCAN": 0.23}, "part_of_each_relaxation_energy_from_ions_beyond_the_cell_eV": 0.28, "states": [{"charge": 2, "net_spin_μB": 1, "structure_in_HSE06": "One Si lies 0.55 Å from a 7-fold site of Hf, with 4 O at 1.63 to 1.69 Å. One Ta lies on a 7-fold site of Hf, with 7 O at 1.92 to 2.20 Å. Those two atoms are 3.84 Å apart. Of the host's other atoms, these have drawn apart: Hf–O from 2.24 to 3.08 Å.", "relaxation_is_a_rough_one_from_an_extended_curve_in": "HSE06, DD-r²SCAN and r²SCAN", "relaxation_energy_eV": {"HSE06": 1.12, "DD-r²SCAN": 1.24, "HISS": 1.32, "r²SCAN": 1.03}, "phonon_energy_meV": {"HSE06": 27, "DD-r²SCAN": 27, "HISS": 28, "r²SCAN": 24}, "Huang_Rhys_factor": {"HSE06": 35.0, "DD-r²SCAN": 39.0, "HISS": 41.0, "r²SCAN": 35.0}}, {"charge": 1, "net_spin_μB": 0, "structure_in_HSE06": "One Si lies 0.52 Å from a 7-fold site of Hf, with 4 O at 1.64 to 1.72 Å. One Ta lies on a 7-fold site of Hf, with 7 O at 1.95 to 2.23 Å. Those two atoms are 3.83 Å apart.", "relaxation_energy_eV": {"HSE06": 1.57, "DD-r²SCAN": 1.53, "HISS": 1.57, "r²SCAN": 1.21}, "phonon_energy_meV": {"HSE06": 31, "DD-r²SCAN": 30, "HISS": 31, "r²SCAN": 30}, "Huang_Rhys_factor": {"HSE06": 45.0, "DD-r²SCAN": 44.0, "HISS": 46.0, "r²SCAN": 34.0}}], "electron_capture": {"reaction": "Si_Hf–Ta_Hf(+2) + e⁻ → Si_Hf–Ta_Hf(+1)", "centre": "attractive", "energy_released_eV": {"HSE06": 5.28, "DD-r²SCAN": 5.7, "HISS": 5.73, "r²SCAN": 4.75}, "barrier_rests_on_an_extended_curve_in": "r²SCAN", "Marcus's_barrier_eV": {"HSE06": "over 2.5", "DD-r²SCAN": "over 2.5", "HISS": "over 2.5", "r²SCAN": "over 2.5"}, "emitted_light_eV": {"HSE06": 3.71, "DD-r²SCAN": 4.17, "HISS": 4.16, "r²SCAN": 3.53}, "its_width_at_0_K_eV": {"HSE06": 0.62, "DD-r²SCAN": 0.6, "HISS": 0.6, "r²SCAN": 0.56}, "doubts_on_the_cross_section": "In HSE06 the capture releases over three times its relaxation energy, where one vibration gives far too little, and other routes usually take over. An attractive centre often captures much faster through its hydrogen-like states.", "direct_multiphonon_cross_section_at_300_K_cm²": {"HSE06": "under 1e-24", "DD-r²SCAN": "under 1e-24", "HISS": "under 1e-24", "r²SCAN": "under 1e-24"}, "in_HSE06": {"coupling_eV_per_u½Å": 0.0077, "coupling_taken_at": "Si_Hf–Ta_Hf(+2)", "Sommerfeld_factor_at_300_K": 21.0}}, "hole_capture": {"reaction": "Si_Hf–Ta_Hf(+1) + h⁺ → Si_Hf–Ta_Hf(+2)", "centre": "repulsive", "energy_released_eV": {"HSE06": 0.44, "DD-r²SCAN": 0.88, "HISS": 0.84, "r²SCAN": -0.16}, "barrier_rests_on_an_extended_curve_in": "DD-r²SCAN and r²SCAN", "barrier_on_the_curves_eV": {"DD-r²SCAN": 0.03, "HISS": 0.05}, "Marcus's_barrier_eV": {"HSE06": 0.15, "DD-r²SCAN": 0.05, "HISS": 0.06, "r²SCAN": 0.37}, "absorbed_light_that_frees_the_carrier_eV": {"HSE06": 2.01, "DD-r²SCAN": 2.41, "HISS": 2.42, "r²SCAN": 1.05}, "direct_multiphonon_cross_section_at_300_K_cm²": {"HSE06": 1.4e-19, "DD-r²SCAN": 5.8e-18, "HISS": 2.3e-18, "r²SCAN": 8.1e-24}, "its_range_among_the_hybrids_in_decades": 1.6, "in_HSE06": {"coupling_eV_per_u½Å": 0.017, "coupling_taken_at": "Si_Hf–Ta_Hf(+2)", "Sommerfeld_factor_at_300_K": 0.0014, "coefficient_at_300_K_cm³_per_s": 9.2e-13, "cross_section_cm²": {"150 K": 2.3e-21, "450 K": 9.9e-19}, "its_activation_energy_near_300_K_eV": 0.14}}, "agreement_between_methods": {"the_level_lies": {"in the gap's lower half": "HSE06, DD-r²SCAN and HISS", "outside the gap": "r²SCAN"}, "the_lower_barrier_on_the_curves_is": {"the hole's": "HSE06, DD-r²SCAN, HISS and r²SCAN"}, "the_electron's_capture_is": {"inverted": "HSE06, DD-r²SCAN, HISS and r²SCAN"}, "the_hole's_capture_is": {"not inverted": "HSE06, DD-r²SCAN, HISS and r²SCAN"}, "range_of_λ_among_the_hybrids_as_percent_of_its_mean": 7}, "atoms_in_HSE06": {"orbital_that_takes_the_carrier": "By Löwdin's projections at x = 0.5 and one k-point, which can make like atoms differ, it has 53% on O10 (mostly p), 20% on O3 (mostly p) and 9% on O9 (mostly p), and 2% on the half of the atoms that is furthest from the defect.", "bonds_and_near_distances_that_change_most_Å_from_+2_to_+1": ["O3–O10 2.22 → 2.57", "Hf4–O3 3.077 → 2.795", "O3–Hf2 2.604 → 2.380", "O10–Ta1 2.169 → 2.029", "Hf1–O10 2.217 → 2.097", "Hf3–O13 2.097 → 2.166", "O5–Ta1 1.922 → 1.984"], "columns": "atom | place at x = 0, in Å from the defect's middle | move to x = 1, in Å | moments at x = 0 and 1, in μB | Bader charges likewise", "nearest_atoms": ["Si1 | 1.40 -1.30 0.18 | -0.03 -0.11 -0.05 | 0.01 0.00 | 3.29 3.27", "Ta1 | -1.40 1.30 -0.18 | 0.05 -0.05 -0.07 | 0.00 0.00 | 3.10 3.12", "O1 | 2.61 -2.37 0.40 | 0.02 -0.04 0.02 | 0.01 0.00 | -1.53 -1.53", "O2 | 1.97 0.06 -0.57 | -0.01 -0.10 -0.03 | 0.00 0.00 | -1.55 -1.55", "O3 | 0.31 -2.04 -0.86 | 0.04 -0.28 -0.01 | 0.28 0.00 | -1.38 -1.56", "O4 | 1.45 -0.77 1.78 | -0.03 -0.04 -0.04 | 0.00 0.00 | -1.53 -1.52", "O5 | -2.52 2.73 0.46 | 0.01 -0.02 0.00 | 0.00 0.00 | -1.31 -1.33", "O6 | -0.92 -0.03 1.16 | -0.02 -0.01 0.01 | 0.01 0.00 | -1.31 -1.32", "O7 | -3.05 0.24 -0.49 | 0.01 -0.02 -0.02 | 0.00 0.00 | -1.32 -1.32", "O8 | 0.15 2.33 -1.15 | 0.01 0.06 -0.03 | 0.01 0.00 | -1.38 -1.38", "O9 | -2.08 1.89 -2.08 | -0.09 0.12 0.02 | 0.06 0.00 | -1.32 -1.34", "O10 | -0.50 -0.10 -1.57 | 0.00 0.11 -0.03 | 0.59 0.00 | -0.96 -1.33", "O11 | -0.24 2.34 1.37 | 0.03 -0.03 -0.02 | 0.00 0.00 | -1.38 -1.38", "O12 | -0.35 -3.00 1.48 | -0.01 0.01 0.04 | 0.01 0.00 | -1.36 -1.36", "Hf1 | 1.30 0.84 -2.46 | -0.06 -0.02 0.01 | 0.01 0.00 | 2.79 2.78", "Hf2 | -1.37 -3.90 -0.15 | 0.06 0.04 -0.01 | 0.00 0.00 | 2.78 2.78", "Hf4 | 1.38 -4.43 -2.48 | -0.02 0.04 0.03 | 0.00 0.00 | 2.74 2.75"]}, "curves_in_HSE06": {"columns": "x | Q in u½Å | the cell's energy in eV above its own minimum, of Si_Hf–Ta_Hf(+2) | of Si_Hf–Ta_Hf(+1). Brackets mark a point that the curve leaves out, as one charge's electrons are changing their state there or before it, and a dash one that wasn't obtained.", "points": ["-1.46 | -4.96 | 2.625 | (7.893)", "-1.11 | -3.76 | 1.423 | 5.850", "-0.75 | -2.55 | 0.620 | 4.012", "-0.39 | -1.32 | 0.156 | 2.492", "0.00 | 0.00 | 0.000 | 1.283", "0.25 | 0.85 | 0.060 | 0.720", "0.50 | 1.70 | 0.229 | 0.320", "0.75 | 2.54 | 0.482 | 0.080", "1.00 | 3.39 | (0.650) | 0.000", "1.33 | 4.51 | (0.781) | 0.142", "1.68 | 5.69 | (1.219) | 0.605", "2.03 | 6.88 | (1.992) | 1.407"]}, "host_crystal": {"primitive_cell_Å": ["5.1136 0.0000 -0.0068", "0.0000 5.1816 0.0000", "-0.8647 0.0000 5.2237"], "supercell_matrix": [[-1, 2, -1], [1, 2, 1], [2, -1, -1]], "nearest_image_Å": 12.4, "means_over_directions_in_r²SCAN": {"optical_permittivity": 4.55, "static_permittivity": 17.6, "mean_longitudinal_optical_phonon_meV": 83}, "masses_of_one_band_and_valley_in_HSE06": {"electron": {"density_of_states": 1.6, "harmonic_mean": 1.3}, "hole": {"density_of_states": 3.1, "harmonic_mean": 2.7}}}, "notes_on_the_results": {"notes_with_values_in_HSE06_unless_they_name_another_method": ["The search for starts, in HSE06 or r²SCAN, met a state well under its own lowest Si_Hf–Ta_Hf(+2), at this charge or another, in which the host had rearranged further or another defect had formed. That state wasn't taken as a start.", "In r²SCAN the level lies outside the gap, so one of the two charges would give up its carrier to a band.", "With no defect, this host traps two holes in HSE06 as an O–O bond, and this level is little deeper than that, if at all. "]}, "run_times": ["HSE06 relaxation and search for lower electronic states in our DFT code, 3 runs (144 atoms): 29 to 40 s each on one H100.", "HSE06 in our DFT code: both charges' relaxations, the points of both curves, and the searches for lower electronic states (144 atoms): 245 s on one H100.", "HSE06 relaxation of the perfect supercell, and band edges in the primitive cell, in our DFT code (144 atoms): 19 s on one H200.", "HSE06 electron–phonon couplings with the band edges in our DFT code (144 atoms): 113 s on one H100.", "DD-r²SCAN in our DFT code: both charges' relaxations, the points of both curves, and the searches for lower electronic states (144 atoms): 327 s on one H100.", "DD-r²SCAN relaxation of the perfect supercell, and band edges in the primitive cell, in our DFT code (144 atoms): 17 s on one H200.", "HISS in our DFT code: both charges' relaxations, the points of both curves, and the searches for lower electronic states (144 atoms): 359 s on one H100.", "HISS relaxation of the perfect supercell, and band edges in the primitive cell, in our DFT code (144 atoms): 49 s on one H200.", "r²SCAN in our DFT code: both charges' relaxations, the points of both curves, and the searches for lower electronic states (144 atoms): 1,720 s on 32 vCPUs (Intel Xeon Platinum 8488C).", "r²SCAN relaxation of the perfect supercell, and band edges in the primitive cell, in our DFT code (144 atoms): 20 s on 32 vCPUs (AMD EPYC)."]}